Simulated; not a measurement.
{"formula": "Sn(PF6)F", "space_group": "P1", "property": "point defect", "of": {"defect": "interstitial Cu"}, "method": {"name": "HSE06 supercell at one k-point, with the atoms held where r²SCAN+rVV10 left them after a search in PBEsol, and corrected for its size", "program": "VASP 6.6.1, with our DFT code for the band gap and the permittivities, and pydefect 0.10.1 for the correction", "known_error": "Twelve levels of V to Ni in five semiconductors, none an oxide or halide, lay 0.2 eV too near the valence band on average and up to 0.75."}, "notes": ["Charges from +3 to −1 were calculated, in a supercell of 90 atoms whose images lie 10.4 Å apart. There, at one mean-value k-point, away from Γ, VASP relaxed 15 defect structures with PBEsol, and then, with r²SCAN+rVV10, the best at each charge that the defect held. A relaxation stops, often at its first step in the second functional, once it is predicted to gain under 4 meV more in the first or 8 meV in the second, and that gain is counted. One that runs out of steps may have up to 50 meV left. The size correction (after Kumagai and Oba) uses a static permittivity of 10.9 to 17.9 by axis.", "Where Cu has a partly filled d or f shell, its levels are less sure, since its structures and spins come from semilocal functionals, and a hybrid too can misplace such a shell.", "Each charge's spin was chosen at a k-point that splits degenerate levels, and in PBEsol unless another came close there, so a higher one may be the true one. Only its likeliest places were calculated, so a lower one may have been missed. Only the nearest neighbours are listed, so longer bonds may be left out.", "The remaining notes are on the crystal's structure and ground state.", "The gap of a halide in r²SCAN+rVV10 is typically 25 to 35% too narrow, by our tests."], "caution": "Some of these results are doubtful; see the notes after them.", "values": {"host_band_gap_eV": 6.24, "stable_charges": [3, 2, 1, -1], "transition_levels": [{"charges": "+3/+2", "above_valence_band_eV": 0.42, "below_conduction_band_eV": 5.82}, {"charges": "+2/+1", "above_valence_band_eV": 1.57, "below_conduction_band_eV": 4.67}, {"charges": "+1/-1", "above_valence_band_eV": 4.31, "below_conduction_band_eV": 1.94}]}, "structure": {"cell": {"a": 4.697, "b": 6.998, "c": 7.218, "alpha": 105.32, "beta": 103.42, "gamma": 90.5}, "sites": [["Sn", "1a", 0, 0, 0], ["Sn", "1a", 0.3491, 0.6933, 0.597], ["P", "1a", 0.5954, 0.5394, 0.0864], ["P", "1a", 0.887, 0.158, 0.5167], ["F", "1a", 0.0279, 0.9495, 0.4279], ["F", "1a", 0.0847, 0.1621, 0.7375], ["F", "1a", 0.1533, 0.2774, 0.4795], ["F", "1a", 0.3365, 0.4197, 0.1269], ["F", "1a", 0.3923, 0.5331, 0.8649], ["F", "1a", 0.4656, 0.7466, 0.1751], ["F", "1a", 0.5396, 0.9243, 0.868], ["F", "1a", 0.627, 0.0338, 0.5547], ["F", "1a", 0.6955, 0.1438, 0.2962], ["F", "1a", 0.7233, 0.3342, 0.9894], ["F", "1a", 0.7583, 0.3624, 0.6064], ["F", "1a", 0.8007, 0.5497, 0.301], ["F", "1a", 0.8573, 0.6612, 0.0399], ["F", "1a", 0.986, 0.7701, 0.7274]], "relaxed_in": "r²SCAN+rVV10", "starting_structure": "a guess, made by putting other elements into another crystal's structure, and relaxing or resizing it with learned potentials"}, "ground_state": {"method": "r²SCAN+rVV10", "program": "our DFT code", "energy_above_hull_meV_per_atom": 0, "magnetic_order": "none"}, "notes_on_the_results": {"notes": ["VASP then ran HSE06 on five of the defect's structures and on the perfect cell, with the atoms held. Those are the states that were stable in r²SCAN or might become so, with any other spin that lay lowest in PBEsol but that neither of the two could hold, and the hybrid hasn't tested any other charge. The valence-band top is the perfect cell's highest level, moved by r²SCAN's step from its k-point to the true top, and the gap of 6.2 eV is HSE06's by our DFT code. These values leave out spin–orbit coupling, which narrows the ground state's gap by 0.05 eV.", "As the Fermi level rises through the gap, the defect's charge goes from +3 to +2, then +1, then −1. (+3/+2) lies 0.42 eV above the valence-band top and 5.82 eV below the conduction-band bottom. (+2/+1) lies 1.57 eV above the valence-band top and 4.67 eV below the conduction-band bottom. (+1/−1) lies 4.31 eV above the valence-band top and 1.94 eV below the conduction-band bottom. It takes more than one electron at once (negative U), and there the charge 0 lies 0.39 eV higher.", "Counting from the valence-band top, the study from r²SCAN+rVV10's energies, in the same gap, has (+3/+2) at 0.52 eV; (+2/+1) at 1.53 eV; (+1/−1) at 4.28 eV.", "At a charge of +1, it has 5 F at 2.07 to 2.36 Å and 1 Sn at 2.39 Å. At a charge of +2, with one unpaired electron and 84% of the atoms' spin on one Cu, it has 5 F at 1.86 to 2.16 Å. At a charge of −1, it has 3 F at 2.04 to 2.43 Å and 1 Sn at 2.35 Å, and one F atom has moved 1.0 Å away from it. At a charge of +3, with two unpaired electrons and 73% of the atoms' spin on one Cu and one Sn, it has 5 F at 1.86 to 2.19 Å.", "In the study in r²SCAN, the last hole at a charge of +3 and +2 is bound hardly more deeply, if at all, than one that traps itself in the perfect crystal, which gains 1.52 eV with its self-interaction avoided. So it may belong or pass to the host, and those charges may not be stable. HSE06 often makes so wide a gap too narrow, by a few tenths of an eV or, in the widest, by over 2 eV, so levels may lie further from one edge or both than is given, and one just inside the true gap may be missed."]}, "run_times": {"this_property": ["Our DFT code, r²SCAN single point (18 atoms, 45 k-points): 16 s on 4 vCPUs (AMD EPYC).", "Our DFT code, r²SCAN single point (18 atoms, 200 k-points): 14 s on 16 vCPUs (AMD EPYC).", "Our DFT code, r²SCAN single point with band energies, 3 runs (18 atoms, 45 k-points): from 6 s (bands at 30 k-points) to 20 s (bands at 170 k-points) on 16 vCPUs, summing to 37 s.", "Our DFT code, HSE06 single point with band energies (18 atoms, 36 k-points, bands at 2 k-points): 2.1 min on 16 vCPUs (Intel Xeon).", "Our DFT code, r²SCAN single point with band energies (18 atoms, 96 k-points, bands at 4 k-points): 6 s on 16 vCPUs (AMD EPYC).", "Our DFT code, r²SCAN DFPT Γ-point phonons, permittivity and Born charges with their ground state (18 atoms, 45 k-points, further k-points of its own for the field's response): 96 s on 16 vCPUs (Intel Xeon).", "pydefect, finite-size charge corrections, 21 runs: 2 to 4 s each on 4 vCPUs, summing to 59 s.", "Its runs, timed or not, include those on the perfect crystal, and the semilocal search for the defect's structures."]}}